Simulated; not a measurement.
{"formula": "Sc2TeO6", "space_group": "P4_2/mnm", "property": "point defect", "of": {"defect": "F on O's site", "site": ["O", "4f", 0.2889, 0.2889, 0]}, "method": {"name": "r²SCAN supercell at one k-point, searched from several starting structures in PBEsol, corrected for its size, and set against HSE06's band edges", "program": "VASP 6.6.1, with our DFT code for the band edges and the permittivity, and pydefect 0.10.1 for the correction"}, "notes": ["Charges from +1 to −1 were calculated, in a supercell of 72 atoms whose images lie 9.5 Å apart. There, at one mean-value k-point, away from Γ, VASP relaxed twelve defect structures with PBEsol, and then, with r²SCAN, the best at each charge that the defect held. A relaxation stops, often at its first step in the second functional, once it is predicted to gain under 4 meV more in the first or 8 meV in the second, and that gain is counted. One that runs out of steps may have up to 50 meV left. The size correction (after Kumagai and Oba) uses a static permittivity of 14.7 to 15.6 by axis. Of two sites it is on the one that is lowest at a charge of +1, by 0.11 eV in PBEsol. Its other charges were started only there, and on another site its levels may differ.", "The remaining notes are on the crystal's structure and ground state.", "The gap in r²SCAN is typically 20 to 30% too narrow, by our tests."], "caution": "Some of these results are doubtful; see the notes after them.", "values": {"host_band_gap_eV": 4.35, "stable_charges": [1, -1], "transition_levels": [{"charges": "+1/-1", "above_valence_band_eV": 2.88, "below_conduction_band_eV": 1.46}], "formation_energy_with_fermi_level_at_valence_band_top_eV": {"+1": -1.47, "0": 1.57, "-1": 4.3}, "formation_energy_with_fermi_level_in_mid_gap_eV": 0.7, "growth_for_these_energies": {"favours_the_defect": "most", "chemical_potentials_from_elements_at_0_K_eV": {"F": -2.98, "O": -1.16}, "in_equilibrium_with": ["solid ScOF from the Materials Project", "solid Sc(TeO₃)F from the Materials Project"]}, "capture_of_a_carrier": {"charge_before": -1, "captures": "hole", "zero_phonon_line_eV": 2.73, "relaxation_energy_eV": 1.08, "mean_phonon_energy_meV": 72, "huang_rhys_factor": 15.0, "classical_barrier_to_nonradiative_capture_eV": 0.63, "emission_peak_if_radiative_eV": 1.65, "emission_width_at_300_K_eV": 0.7}}, "structure": {"cell": {"a": 4.739, "c": 9.46}, "sites": [["Sc", "4e", 0, 0, 0.3351], ["Te", "2a", 0, 0, 0], ["O", "4f", 0.2889, 0.2889, 0], ["O", "8j", 0.3117, 0.3117, 0.3463]], "relaxed_in": "r²SCAN", "starting_structure": "a calculated one from the Alexandria database"}, "ground_state": {"method": "r²SCAN", "program": "our DFT code", "energy_above_hull_meV_per_atom": 11, "magnetic_order": "none"}, "notes_on_the_results": {"notes": ["Aligned by the mean electrostatic potential, HSE06's valence-band top lies 0.79 eV below r²SCAN's, and its conduction-band bottom 0.48 eV above r²SCAN's, whose gap is 3.08 eV with the supercell's settings. These values leave out spin–orbit coupling, which hardly changes the ground state's gap. Unless it is said below, a deep level stays put while those edges move, so its depth changes by that edge's shift.", "The level (+1/−1) takes more than one electron at once (negative U), and there the charge 0 lies 0.15 eV higher.", "At a charge of +1, it has 1 Te at 2.12 Å and 2 Sc at 2.21 Å, where O had 1 Te at 1.94 Å and 2 Sc at 2.11 Å. At a charge of −1, it has 2 Sc at 2.03 Å and 1 Te at 2.45 Å, where O had 1 Te at 1.94 Å and 2 Sc at 2.11 Å, and lies 0.4 Å off the site.", "At a charge of −1 the defect can capture a hole from the valence-band top, which frees 2.73 eV. The atoms then move, by 1.6 amu^½ Å in mass-weighted distance, and give 1.08 eV to phonons, so the emission peaks at 1.65 eV. Of that relaxation, 0.33 eV is the correction for the cell's size, mostly for the ions' polarisation beyond it. The motion and its forces are only those within the cell. By the forces that set off that motion, the phonons' mean energy is 72 meV, and so the Huang–Rhys factor is 15. That makes the band 0.66 eV wide at half its height in the cold, and 0.70 eV at 300 K. The two states' parabolas cross 0.63 eV up, which is the classical barrier to capture without light. Any error in HSE06's gap passes into these energies. This capture is at the level (0/−1), 2.73 eV above the valence-band top and 1.62 eV below the conduction-band bottom. That isn't among the levels above, since the state at a charge of 0 misses being stable by 0.15 eV where it comes nearest. In that state, with one unpaired electron and 80% of the atoms' spin on one Te and four O, it has 2 Sc at 2.09 Å and 1 Te at 2.34 Å, where O had 1 Te at 1.94 Å and 2 Sc at 2.11 Å. Stiff modes rule the phonons' mean energy, so the Huang–Rhys factor is a lower bound. The hole is taken from its band's edge, though by this method it first traps itself in this crystal, by 0.31 eV, which would lower the zero-phonon line by as much. In our tests in GaN, this method's emission peaks were 0.15 to 0.9 eV too low.", "F₂ and O₂ are taken as no richer than at 1000 K and 1 bar, and all else is at 0 K. With the Fermi level less than 1.47 eV above the valence-band top, or less than 0.05 eV below the conduction-band bottom, its energy is below zero, so it would form until it had pushed the Fermi level back.", "Only the nearest neighbours are listed, so longer bonds may be left out. HSE06 often makes so wide a gap too narrow, by a few tenths of an eV or, in the widest, by over 2 eV, so levels may lie further from one edge or both than is given, and one just inside the true gap may be missed. The edges' error also passes into the formation energies of charged states, and of those with a shallow or localised carrier.", "The remaining notes are on the crystal's structure and ground state.", "The crystal lies 11 meV per atom above another structure of this formula, one from the Materials Project in space group P321."], "on_the_method": {"known_error": "Twenty donors' levels were 0.15 eV from measured ones on average, but the seven deeper than 0.1 eV were 0.4 off and the worst 1.4; formation energies were 0.5 eV off for Schottky and Frenkel pairs, nearly all in halides, and a like calculation of neutral oxygen vacancies was 0.8 eV off."}}, "run_times": {"this_property": ["Our DFT code, r²SCAN single point (18 atoms, 75 k-points): 12 s on 4 vCPUs (Intel Xeon).", "Our DFT code, HSE06 single point with band energies (18 atoms, 32 k-points, bands at 1 k-point): 21 s on 16 vCPUs (AMD EPYC).", "Our DFT code, r²SCAN single point with band energies (18 atoms, 108 k-points, bands at 4 k-points): 21 s on 4 vCPUs (Intel Xeon).", "Our DFT code, r²SCAN DFPT Γ-point phonons, permittivity and Born charges with their ground state (18 atoms, 75 k-points, further k-points of its own for the field's response): 21 s on 16 vCPUs (AMD EPYC).", "pydefect, finite-size charge corrections, 12 runs: 1 to 3 s each on 4 vCPUs (AMD EPYC), summing to 22 s.", "Its runs, timed or not, include those on the perfect crystal, and any on an element, but not those behind its hull of competing phases."]}}